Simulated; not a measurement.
{"formula": "RuSi4P4", "space_group": "P1", "property": "orbital make-up of the electronic states", "method": {"name": "r²SCAN, with Löwdin's projections of the states", "program": "our DFT code", "known_error": "In our tests on 61 crystals, our DFT code and VASP agreed within 0.05 eV on a centre and 1 point on a share nine times in ten, but another choice of orbitals often changes a share by 10 to 60% of itself, and typically moves a centre by 0.1 eV, or by 0.3 for an early metal's d and 0.7 for a metal's p."}, "notes": ["Our DFT code projects the states on free atoms' orbitals, made orthogonal by Löwdin's method, and our own script averages over energy, so counts and shares are approximate.", "A shell's centre is the mean energy of the middle 80% of its filled states, over all its element's atoms, and its marks are the means around their 10% and 90% points. Its count includes its share of the bonds, so a formally empty shell has one too.", "Energies are from the valence-band top, and states are counted down to −12 eV, or −17 for Si 3p and P 3p. A shell may have gaps between its marks, so its centre is a mean and needn't be a level. Weight in a distant band can pull a mark far out, and the centre too.", "The shares of the highest filled and the lowest empty state are means over any states that are degenerate with them. Those within 0.3 eV can differ, since a flatter band nearby can outweigh that state.", "The rest of the states lies in shells that aren't named, such as most elements' outer s, or in no orbital, as between the atoms. Most metals' empty p shells aren't projected on, so their neighbours' counts and shares take in part of that weight.", "The remaining notes are on the crystal's structure and ground state.", "The gap in r²SCAN is typically 20 to 30% too narrow, by our tests."], "values": {"filled_shells": {"Ru 4d": {"electrons_per_atom": 7.6, "centre_eV": -1.95, "lower_mark_eV": -4.7, "upper_mark_eV": -0.5}, "Si 3p": {"electrons_per_atom": 2.5, "centre_eV": null, "lower_mark_eV": null, "upper_mark_eV": -1.0}, "P 3p": {"electrons_per_atom": 3.6, "centre_eV": -3.83, "lower_mark_eV": -8.0, "upper_mark_eV": -1.0}}, "shares_within_0.3_eV_of_the_valence_band_top_percent": {"Ru 4d": 46, "P 3p": 30, "Si 3p": 17, "the rest": 7}, "shares_within_0.3_eV_of_the_conduction_band_bottom_percent": {"Si 3p": 31, "Ru 4d": 20, "P 3p": 14, "the rest": 35}, "shares_of_the_highest_filled_state_percent": {"Ru 4d": 60, "P 3p": 27, "Si 3p": 9, "the rest": 5}, "shares_of_the_lowest_empty_state_percent": {"Si 3p": 28, "Ru 4d": 24, "P 3p": 10, "the rest": 38}}, "structure": {"cell": {"a": 4.952, "b": 5.652, "c": 6.18, "alpha": 85.5, "beta": 68.25, "gamma": 70.65}, "sites": [["Ru", "1a", 0, 0, 0], ["Si", "1a", 0.2373, 0.3456, 0.4334], ["Si", "1a", 0.3598, 0.5967, 0.8813], ["Si", "1a", 0.6712, 0.777, 0.2267], ["Si", "1a", 0.8451, 0.974, 0.6901], ["P", "1a", 0.1609, 0.0181, 0.3198], ["P", "1a", 0.3424, 0.2296, 0.7593], ["P", "1a", 0.6209, 0.4132, 0.1237], ["P", "1a", 0.7676, 0.6446, 0.5643]], "relaxed_in": "r²SCAN", "starting_structure": "a calculated one from the Materials Project"}, "ground_state": {"method": "r²SCAN", "program": "our DFT code", "energy_above_hull_meV_per_atom": 0, "magnetic_order": "none"}, "notes_on_the_results": {"notes": ["Part of Si 3p lies far down, among the s bands, which pull its lower mark down to −11.3 eV, and can pull its centre too, which comes out at −4.33 eV, so neither is given as a value."]}, "run_times": {"this_property": ["Our DFT code, r²SCAN single point with density of states (9 atoms, 150 k-points, 1,430-point k-mesh for the density of states): 58 s on 16 vCPUs (AMD EPYC)."]}}